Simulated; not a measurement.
{"formula": "AlSe2", "space_group": "C2/m", "property": "Bader charges", "method": {"name": "r²SCAN+rVV10, with Bader's analysis of the density", "program": "our DFT code", "known_error": "In our tests on over 100 crystals, our DFT code's and VASP's mean charges of an element differed by 0.01 e in the median, and by about 0.3 e at most, in perchlorates, where our DFT code's match a calculation with all the electrons."}, "notes": ["Sites are numbered by element in the order of the structure's list, and are given only where an element's atoms differ by 0.05 e or more.", "A Bader charge is not an oxidation state: in a salt it's usually smaller, and in an alloy it also counts how the atoms share the space.", "Our own script averages the atoms' charges, and gives any maximum of the density on a bond between two like atoms of a non-metal or metalloid to those atoms.", "The remaining notes are on the crystal's structure and ground state.", "The gap in r²SCAN+rVV10 is typically 20 to 30% too narrow, by our tests."], "structure": {"cell": {"a": 14.342, "b": 3.58, "c": 5.741, "beta": 100.56}, "sites": [["Al", "4i", 0.1574, 0, 0.5071], ["Se", "4i", 0.3094, 0, 0.7738], ["Se", "4i", 0.4395, 0, 0.321]], "relaxed_in": "r²SCAN+rVV10", "starting_structure": "a calculated one from the Alexandria database"}, "values": {"mean_charges_e": {"Al": 2.21, "Se": -1.11}, "charges_of_unlike_sites_e": {"Se1": -1.44, "Se2": -0.77}, "mean_basin_volumes_Å3": {"Al": 6.2, "Se": 33.0}}, "ground_state": {"method": "r²SCAN+rVV10", "program": "our DFT code", "energy_above_hull_meV_per_atom": 105, "magnetic_order": "none"}, "run_times": {"this_property": ["Our DFT code, r²SCAN+rVV10 single point with Bader charges (6 atoms, 288 k-points): 20 s on 4 vCPUs (AMD EPYC)."]}}